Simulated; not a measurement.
{"formula": "YCu3O4", "space_group": "Pm-3n", "property": "surface energy and work function", "of": {"face": "(1 1 1)", "terminations": ["Y, with Cu3O4 at 0.81 Å beneath it as cut", "Cu3O4, with Y at 0.81 Å beneath it as cut"]}, "method": {"name": "r²SCAN on a slab", "program": "dft", "known_error": "In our r²SCAN tests on four faces of Fe and Ni, work functions were 0.25 to 1.0 eV too low, and Fe's mean surface energy matched measurement; other magnets' are untested."}, "notes": ["The slab was started in the crystal's magnetic order, and no other was tried at the face.", "The surface stress is rough: in our test on one face of a metal, it went from 0.8 to 1.9 N/m with the mesh and the thickness.", "The moments are sizes, for each element's outermost atoms, however deep those lie. Each is within a sphere whose radius is about 0.4 of its atom's shortest bond, so a change in that bond at the face changes the value by that alone.", "The cut breaks 11.1 Cu–O (1.97 to 1.99 Å), 11.1 Y–O (2.42 to 2.43 Å) and 5.5 Cu–Cu (2.80 Å) bonds per nm², for the two new faces together.", "The slab's two sides differ, so its energy and stress are their means, and any pair of numbers is in the order of the terminations.", "The slab is bare and stoichiometric. A learned potential (PET-OMat) chose its cut and starting positions, from which r²SCAN relaxed it, with its middle held. A reconstruction may have been missed, and no other thickness was tried.", "The remaining notes are on the crystal's structure and ground state.", "r²SCAN binds monovalent Cu in oxides too weakly against divalent Cu and the metal, by about 0.1 eV for each Cu atom in our test against measurement. So it makes Cu₂O unstable against CuO and Cu, though the real one is stable.", "Without a U, r²SCAN can turn an insulating oxide or halide with moments into a metal.", "r²SCAN can give a metal moments that are too large, or that the real one lacks, and can choose the wrong order."], "caution": "The crystal's structure or ground state is in some doubt; see the notes after the results.", "structure": {"cell": {"a": 5.595}, "sites": [["Y", "2a", 0, 0, 0], ["Cu", "6c", 0.25, 0, 0.5], ["O", "8e", 0.25, 0.25, 0.25]], "relaxed_in": "r²SCAN", "starting_structure": "a calculated one from the Alexandria database", "slab": {"atoms": 64, "thickness_A": 12.9, "surface_cell": {"a": 7.91, "b": 7.91, "gamma": 60.1}}}, "values": {"mean_surface_energy_J_per_m2": 1.1, "work_function_eV": [3.31, 4.99], "mean_tensile_surface_stress_averaged_over_directions_N_per_m": 2.1, "outer_atoms_move_out_from_slab_middle_A": [{"Y": -0.28}, {"O": {"least": -0.18, "greatest": -0.08}, "Cu": -0.12}], "moment_within_spheres_of_topmost_atoms_μB": [{"Cu": 0.01}, {"Cu": 0.32}], "their_moment_within_spheres_in_the_crystal_μB": [{"Cu": 0.34}, {"Cu": 0.34}]}, "ground_state": {"method": "r²SCAN", "program": "dft", "energy_above_hull_meV_per_atom": 69, "magnetic_order": "antiferromagnetic"}, "notes_on_the_results": {"notes": ["The remaining notes are on the crystal's structure and ground state.", "In its magnetic order, a distortion shifts atoms by up to 0.02 Å, which is averaged out in the structure that is given."]}, "run_times": {"this_property": ["The learned potential PET-OMat, first guess at the structure, which DFT may not use (32 atoms): 8 s on 4 vCPUs (Intel Xeon).", "The learned potential PET-OMat, screening and relaxations of candidate slabs, 3 runs (at most 96 atoms): from 58 s (1 face) to 3.7 min (3 faces) on 16 vCPUs, summing to 6.2 min.", "r²SCAN relaxation in a fixed cell (96 atoms, 20 k-points, spin-polarised, cell with vacuum, 6 steps): 26 s on one H100 GPU.", "r²SCAN relaxation in a fixed cell, 2 runs (64 atoms, 25 k-points, spin-polarised, cell with vacuum): 3.1 min (5 steps) and 4.3 min (6 steps) on 16 vCPUs (AMD EPYC).", "r²SCAN single point, 6 runs (spin-polarised): from 3.5 min (64 atoms, 49 k-points, cell with vacuum) to 7.7 min (32 atoms, 539 k-points) on 16 vCPUs, summing to 32 min.", "Together these used 12 vCPU-hours and 26 s of an H100.", "These runs were for 3 cuts of its faces together."]}}